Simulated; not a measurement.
{"formula": "Cu9Ti2O6(B2O5)2(BO3)2", "space_group": "P-1", "property": "Bader charges", "method": {"name": "r²SCAN+U (U = 3 eV on Cu and 1.4 eV on Ti), with Bader's analysis of the density", "program": "our DFT code", "known_error": "In our tests on over 100 crystals, our DFT code's and VASP's mean charges of an element differed by 0.01 e in the median, and by about 0.3 e at most, in perchlorates, where our DFT code's match a calculation with all the electrons."}, "notes": ["Sites are numbered by element in the order of the structure's list, and are given only where an element's atoms differ by 0.05 e or more.", "A Bader charge is not an oxidation state: in a salt it's usually smaller, and in an alloy it also counts how the atoms share the space.", "Our own script averages the atoms' charges, and gives any maximum of the density on a bond between two like atoms of a non-metal or metalloid to those atoms.", "The remaining notes are on the crystal's structure and ground state.", "In our tests on ten oxides and oxychlorides of divalent Cu, the gap in r²SCAN with a U missed measured ones by 0.4 eV on average, and was from 1.0 too narrow to 0.4 too wide.", "r²SCAN+U can choose the wrong magnetic order, or give one to a crystal that really has none."], "structure": {"cell": {"a": 7.275, "b": 10.653, "c": 11.453, "alpha": 104.33, "beta": 96.48, "gamma": 90.75}, "sites": [["Cu", "2i", 0.0527, 0.2891, 0.3101], ["Cu", "2i", 0.0822, 0.2636, 0.8658], ["Cu", "2i", 0.1346, 0.9965, 0.389], ["Cu", "2i", 0.1847, 0.8583, 0.9803], ["Cu", "2i", 0.2372, 0.5036, 0.5152], ["Cu", "2i", 0.3357, 0.129, 0.0071], ["Cu", "2i", 0.3835, 0.0014, 0.612], ["Cu", "2i", 0.3722, 0.7343, 0.2068], ["Cu", "2i", 0.4261, 0.7189, 0.7127], ["Ti", "2i", 0.1182, 0.5868, 0.9296], ["Ti", "2i", 0.3863, 0.3978, 0.0473], ["B", "2i", 0.0372, 0.5751, 0.3147], ["B", "2i", 0.0599, 0.9942, 0.7909], ["B", "2i", 0.183, 0.7616, 0.4824], ["B", "2i", 0.3287, 0.244, 0.5337], ["B", "2i", 0.4274, 0.0046, 0.2069], ["B", "2i", 0.492, 0.4352, 0.6973], ["O", "2i", 0.0545, 0.1066, 0.2807], ["O", "2i", 0.0529, 0.1008, 0.7424], ["O", "2i", 0.069, 0.477, 0.3705], ["O", "2i", 0.0712, 0.4413, 0.7916], ["O", "2i", 0.0961, 0.7121, 0.8436], ["O", "2i", 0.1083, 0.6993, 0.3663], ["O", "2i", 0.1207, 0.4178, 0.0169], ["O", "2i", 0.1598, 0.9955, 0.8986], ["O", "2i", 0.1708, 0.7373, 0.0815], ["O", "2i", 0.1908, 0.8932, 0.5066], ["O", "2i", 0.2341, 0.3163, 0.467], ["O", "2i", 0.2419, 0.6926, 0.5645], ["O", "2i", 0.3192, 0.1126, 0.5048], ["O", "2i", 0.3492, 0.993, 0.092], ["O", "2i", 0.3514, 0.2542, 0.9089], ["O", "2i", 0.3673, 0.5501, 0.9566], ["O", "2i", 0.3826, 0.5505, 0.2024], ["O", "2i", 0.4042, 0.9136, 0.2728], ["O", "2i", 0.4198, 0.2786, 0.1407], ["O", "2i", 0.4172, 0.5314, 0.6539], ["O", "2i", 0.4492, 0.8983, 0.7269], ["O", "2i", 0.449, 0.3041, 0.6392]], "relaxed_in": "r²SCAN+U (U = 3 eV on Cu and 1.4 eV on Ti)", "starting_structure": "a measured one from the Crystallography Open Database"}, "values": {"mean_charges_e": {"Cu": 1.24, "Ti": 2.39, "B": 2.42, "O": -1.38}, "charges_of_unlike_sites_e": {"Cu1": 1.28, "Cu2": 1.22, "Cu3": 1.25, "Cu4": 1.2, "Cu5": 1.23, "Cu6": 1.19, "Cu7": 1.23, "Cu8": 1.27, "Cu9": 1.27, "O1": -1.41, "O2": -1.4, "O3": -1.44, "O4": -1.47, "O5": -1.15, "O6": -1.64, "O7": -1.24, "O8": -1.44, "O9": -1.18, "O10": -1.43, "O11": -1.45, "O12": -1.45, "O13": -1.44, "O14": -1.45, "O15": -1.15, "O16": -1.22, "O17": -1.47, "O18": -1.4, "O19": -1.15, "O20": -1.45, "O21": -1.41, "O22": -1.61}, "mean_basin_volumes_Å3": {"Cu": 11.1, "Ti": 6.9, "B": 1.6, "O": 13.8}}, "ground_state": {"method": "r²SCAN+U", "program": "our DFT code", "energy_above_hull_meV_per_atom": 37, "magnetic_order": "antiferromagnetic"}, "run_times": {"this_property": ["Our DFT code, r²SCAN+U single point with Bader charges (156 atoms, 32 k-points, spin-polarised): 29 min on 32 vCPUs (Intel Xeon)."]}}